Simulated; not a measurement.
{"formula": "AcTc2O8I", "space_group": "P-3m1", "property": "electric field gradients and quadrupole couplings", "method": {"name": "r²SCAN", "program": "dft", "known_error": "In our tests on 74 crystals, 83 quadrupole couplings of various elements lay typically 10% from the measured ones, and within 25% four times in five, though small ones can be far off."}, "notes": ["The gradients are for atoms at rest. Vzz is the tensor's principal value of largest size. A coupling is the size of eQVzz/h, for the isotope's tabulated quadrupole moment Q (Stone, IAEA, INDC(NDS)-0833, 2021). A site's number counts its element's sites in the structure's order.", "Spin–orbit coupling is left out, which can move the gradients at and beside I. In our tests it moved some heavy elements' by next to nothing, and Bi's in Bi₂Se₃ by over half.", "We haven't compared a gradient at Ac with measurement, so the known error doesn't cover it.", "The remaining notes are on the crystal's structure and ground state.", "The gap in r²SCAN is typically 20 to 30% too narrow, by our tests.", "With spin–orbit coupling a gap in r²SCAN is usually too narrow, so it needn't be nearer the real one than the gap without."], "structure": {"cell": {"a": 7.048, "c": 6.689}, "sites": [["Ac", "1a", 0, 0, 0], ["Tc", "2d", "1/3", "2/3", 0.2085], ["O", "2d", "1/3", "2/3", 0.4594], ["O", "6i", 0.2001, 0.7999, 0.1229], ["I", "1b", 0, 0, 0.5]], "relaxed_in": "r²SCAN", "starting_structure": "a calculated one from the Alexandria database"}, "values": {"sites": {"Ac": {"Vzz_1e21_V_per_m2": 23.2, "asymmetry": 0.0}, "Tc": {"Vzz_1e21_V_per_m2": 0.45, "asymmetry": 0.0, "isotope": "99Tc", "quadrupole_coupling_size_MHz": 1.41, "highest_NQR_line_MHz": 0.235}, "O1": {"Vzz_1e21_V_per_m2": 2.14, "asymmetry": 0.0, "isotope": "17O", "quadrupole_coupling_size_MHz": 1.33, "highest_NQR_line_MHz": 0.398}, "O2": {"Vzz_1e21_V_per_m2": 4.37, "asymmetry": 0.36, "isotope": "17O", "quadrupole_coupling_size_MHz": 2.71, "highest_NQR_line_MHz": 0.793}, "I": {"Vzz_1e21_V_per_m2": 16.8, "asymmetry": 0.0, "Vzz_axis": "along c (towards a neighbouring Ac)", "isotope": "127I", "quadrupole_coupling_size_MHz": 279, "highest_NQR_line_MHz": 83.7}}}, "ground_state": {"method": "r²SCAN", "program": "dft", "energy_above_hull_meV_per_atom": 0, "magnetic_order": "none"}, "notes_on_the_results": {"notes": ["By Löwdin's projections, I's p orbital along the axis of Vzz holds 1.67 electrons, and the two across it 1.84 each on average. These counts move charge from anions to cations, so they compare only between sites with like neighbours, and to about 0.03 electron. In our tests an imbalance of under 0.2 electron followed the gradient poorly."]}, "run_times": {"this_property": ["r²SCAN single point with electric field gradients (12 atoms, 144 k-points): 24 s on 4 vCPUs (Intel Xeon).", "r²SCAN single point (12 atoms, 144 k-points): 34 s on 4 vCPUs (Intel Xeon).", "Together these used 3.9 vCPU-minutes."]}}